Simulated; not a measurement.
{"formula": "Sr6Os2ON6", "space_group": "R-3", "property": "orbital make-up of the electronic states", "method": {"name": "r²SCAN, with Löwdin's projections of the states", "program": "our DFT code", "known_error": "In our tests on 61 crystals, our DFT code and VASP agreed within 0.05 eV on a centre and 1 point on a share nine times in ten, but another choice of orbitals often changes a share by 10 to 60% of itself, and typically moves a centre by 0.1 eV, or by 0.3 for an early metal's d and 0.7 for a metal's p."}, "notes": ["Our DFT code projects the states on free atoms' orbitals, made orthogonal by Löwdin's method, and our own script averages over energy, so counts and shares are approximate.", "A shell's centre is the mean energy of the middle 80% of its filled states, over all its element's atoms, and its marks are the means around their 10% and 90% points. Its count includes its share of the bonds, so a formally empty shell has one too.", "What a shell has below the lowest energy that is counted, as in the 2s bands of N, O and F, is left out, so its count can be short.", "Energies are from the Fermi level, and states are counted down to −12 eV. A shell may have gaps between its marks, so its centre is a mean and needn't be a level. Weight in a distant band can pull a mark far out, and the centre too.", "Densities of states are of both spins, and are converged to about 5%, except beside narrow peaks and in dips. Those at the Fermi level are averaged over about 0.1 eV, so beside a steep edge they take in its tail.", "The rest of the states lies in shells that aren't named, such as most elements' outer s, or in no orbital, as between the atoms. Most metals' empty p shells aren't projected on, so their neighbours' counts and shares take in part of that weight.", "The empty d shell of Sr is projected on for the shares, and not for the counts.", "The d shell of Sr is wide enough to take in part of the neighbours' states, so its weight at the Fermi level can be too high.", "These states are calculated without spin–orbit coupling, which would split Os 5d.", "The remaining notes are on the crystal's structure and ground state.", "The magnetic orders were compared without spin–orbit coupling, which is strong on Os, and can change which is lowest.", "r²SCAN can give a metal moments that are too large, or that the real one lacks, and can choose the wrong order."], "caution": "The crystal's structure or ground state is in some doubt; see the notes after the results.", "structure": {"cell": {"a": 7.672, "c": 16.29}, "sites": [["Sr", "18f", 0.0185, 0.4314, 0.7475], ["Os", "6c", 0, 0, 0.2493], ["O", "3a", 0, 0, 0], ["N", "18f", 0.0118, 0.2438, 0.2482]], "relaxed_in": "r²SCAN", "starting_structure": "a calculated one, made by putting other elements into a structure from the Materials Project or the Crystallography Open Database and relaxing it with the learned potential PET-OMat"}, "values": {"filled_shells": {"Os 5d": {"electrons_per_atom": 5.9, "centre_eV": -4.36, "lower_mark_eV": -6.0, "upper_mark_eV": -0.9}, "O 2p": {"electrons_per_atom": 5.4, "centre_eV": -3.65, "lower_mark_eV": -3.9, "upper_mark_eV": -3.0}, "N 2p": {"electrons_per_atom": 4.3, "centre_eV": -3.83, "lower_mark_eV": -5.8, "upper_mark_eV": -1.9}}, "states_at_the_fermi_level_per_eV_per_atom": null, "mean_states_per_eV_per_atom_in_ranges_from_the_fermi_level": {"−1.5 to 0 eV": 0.18, "−0.3 to 0 eV": 0.68, "0 to 0.3 eV": 0.23, "0 to 1.5 eV": 0.27}, "shares_at_the_fermi_level_percent": {"Os 5d": 42, "N 2p": 38, "Sr 4d": 15, "the rest": 5}, "states_at_the_fermi_level_per_eV_per_atom_of_its_element": null}, "ground_state": {"method": "r²SCAN", "program": "our DFT code", "energy_above_hull_meV_per_atom": 0, "magnetic_order": "antiferromagnetic", "kind_of_order_is_decided_in_this_method": false}, "notes_on_the_results": {"notes": ["No value is given for the states at the Fermi level, since the states vary too steeply with energy there for an average to describe them.", "Within 1.5 eV of the Fermi level the density of states, per eV and atom and averaged over about 0.1 eV, is highest (0.86) at −0.10 eV. It stays above half of that from −0.23 to +0.03 eV. Unaveraged, it is under 0.002, as in a gap or a very light band, from about −1.89 to −0.49 eV.", "The remaining notes are on the crystal's structure and ground state.", "The magnetic order is undecided, since the lowest states are too close to rank with confidence.", "The ground state's Fermi level lies below a gap of about 0.4 eV, with 2 holes between them for every 30 atoms."]}, "run_times": {"this_property": ["Our DFT code, r²SCAN single point with density of states, 2 runs (30 atoms, 6×6×6 k-mesh, 10×10×10 k-mesh for the density of states, spin-polarised): 7.7 to 7.8 min each on 16 vCPUs (Intel Xeon).", "Of these, the runs added for the analysis of the shells (methods run: r²SCAN) used 2.1 vCPU-hours.", "Of these, the runs added for the analysis of the Fermi level (methods run: r²SCAN) used 2.0 vCPU-hours.", "A calculation may also rest on runs that weren't added for it."]}}